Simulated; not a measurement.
{"formula": "SrNi2GeP", "space_group": "I4mm", "property": "electric field gradients and quadrupole couplings", "method": {"name": "r²SCAN", "program": "our DFT code", "known_error": "In our tests on 74 crystals, 83 quadrupole couplings of various elements lay typically 10% from the measured ones, and within 25% four times in five, though small ones can be far off."}, "notes": ["The gradients are for atoms at rest. Vzz is the tensor's principal value of largest size. A coupling is the size of eQVzz/h, for the isotope's tabulated quadrupole moment Q (Stone, IAEA, INDC(NDS)-0833, 2021).", "The gradient at Ni is less sure than the known error says. In our repeats of gradients over 0.3 × 10²¹ V/m² that passed our other checks, our DFT code's and VASP's sizes differed by over a quarter at 17 of 48 sites of Ni and 12 of 44 of Ir, against 4% of all others."], "caution": "Some of these results are doubtful; see the notes after them.", "structure": {"cell": {"a": 4.036, "c": 10.392}, "sites": [["Sr", "2a", 0, 0, 0], ["Ni", "4b", 0, 0.5, 0.2404], ["Ge", "2a", 0, 0, 0.3563], ["P", "2a", 0, 0, 0.6445]], "relaxed_in": "r²SCAN", "starting_structure": "a calculated one from the Open Quantum Materials Database"}, "values": {"sites": {"Sr": {"Vzz_1e21_V_per_m2": -1.64, "asymmetry": 0.0, "isotope": "87Sr", "quadrupole_coupling_size_MHz": 12.1, "highest_NQR_line_MHz": 2.02}, "Ni": {"Vzz_1e21_V_per_m2": -1.52, "asymmetry": 0.69, "isotope": "61Ni", "quadrupole_coupling_size_MHz": 5.95, "highest_NQR_line_MHz": 3.21}, "Ge": {"Vzz_1e21_V_per_m2": 10.7, "asymmetry": 0.0, "Vzz_axis": "along c", "isotope": "73Ge", "quadrupole_coupling_size_MHz": 50.6, "highest_NQR_line_MHz": 8.43}, "P": {"Vzz_1e21_V_per_m2": 5.25, "asymmetry": 0.0}}}, "ground_state": {"method": "r²SCAN", "program": "our DFT code", "energy_above_hull_meV_per_atom": 24, "magnetic_order": "none"}, "notes_on_the_results": {"notes": ["By Löwdin's projections, Ge's p orbital along the axis of Vzz holds 0.89 electrons, and the two across it 1.07 each on average. These counts move charge from anions to cations, so they compare only between sites with like neighbours, and to about 0.03 electron. In our tests an imbalance of under 0.2 electron followed the gradient poorly.", "At Sr, Ni and P, a coarser mesh of k-points may change the gradient by up to a quarter, or by 0.04 × 10²¹ V/m² where it is small."]}, "run_times": {"this_property": ["Our DFT code, r²SCAN single point with electric field gradients, 2 runs (5 atoms): 25 s (2,304 k-points) and 49 s (4,608 k-points) on 4 vCPUs (AMD EPYC).", "Our DFT code, r²SCAN single point (5 atoms, 1,125 k-points): 17 s on 4 vCPUs (AMD EPYC).", "Together these used 6.1 vCPU-minutes."]}}